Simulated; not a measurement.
{"formula": "Cr2TiS4", "space_group": "Cm", "property": "effective masses", "method": {"name": "r²SCAN without spin–orbit coupling or phonons, as the bare bands' conductivity masses, averaged over each edge's carriers at 300 K", "program": "The DFT code and BoltzTraP2 26.3.1", "known_error": "We have no test on magnets, whose masses depend strongly on the functional."}, "notes": ["A carrier's mass is the harmonic mean over directions.", "The distance to the next band is the least at one k-point, among the states within 0.1 eV of the edge.", "The moments are held in their order, which a real crystal may have lost at 300 K. Another order, even of nearly the same energy, can halve or double a heavy mass.", "The remaining notes are on the crystal's structure and ground state.", "r²SCAN can choose the wrong magnetic order, or give one to a crystal that really has none."], "caution": "Some of these results are doubtful; see the notes after them.", "structure": {"cell": {"a": 12.851, "b": 3.465, "c": 5.984, "beta": 116.51}, "sites": [["Cr", "2a", 0, 0, 0], ["Cr", "2a", 0.26, 0, 0.2762], ["Ti", "2a", 0.5201, 0, 0.5558], ["S", "2a", 0.1367, 0, 0.8288], ["S", "2a", 0.3824, 0, 0.7342], ["S", "2a", 0.6244, 0, 0.2954], ["S", "2a", 0.892, 0, 0.2481]], "relaxed_in": "r²SCAN", "starting_structure": "a calculated one from the Materials Project"}, "values": {"electron_mass_mₑ": 2.5, "electron_masses_by_direction_mₑ": {"at 6° from c": 2.0, "along b": 2.1, "at 6° from the normal to the bc plane": 4.5}, "electron_density_of_states_mass_mₑ": 7.0, "effective_density_of_conduction_states_at_300_K_per_cm3": 4.6e+20, "distance_to_the_next_conduction_band_of_its_spin_eV": 0.07, "hole_mass_mₑ": 0.89, "hole_masses_by_direction_mₑ": {"along b": 0.5, "at 22° from [10−1]": 1.1, "at 21° from [101]": 2.2}, "hole_density_of_states_mass_mₑ": 0.9, "effective_density_of_valence_states_at_300_K_per_cm3": 2.1e+19, "distance_to_the_next_valence_band_of_its_spin_eV": 0.28}, "ground_state": {"method": "r²SCAN", "program": "dft", "energy_above_hull_meV_per_atom": 21, "magnetic_order": "antiferromagnetic"}, "notes_on_the_results": {"notes": ["The gap of these bands, 0.10 eV, is well under HSE06's, 0.55, but HSE06 can overstate the gaps of such compounds, so either may be the nearer.", "The real crystal may be a metal, without these band edges.", "The magnetic cell is twice as large as the crystal's primitive cell. That folds the bands, so the next band can be the same one, brought from another wavevector.", "The remaining notes are on the crystal's structure and ground state.", "Another structure of this formula, one from the Materials Project in space group C2/m, lies 10 meV per atom below the crystal.", "Calculated moments can open a gap as narrow as this crystal's in one that is really a metal, as r²SCAN's do in TaSe₂, though a real gap may also be wider."]}, "run_times": {"this_property": ["r²SCAN single point with band energies, 7 runs (14 atoms, 392 k-points, spin-polarised): from 21 s (bands at 1 k-point) to 80 s (bands at 320 k-points) on 16 vCPUs (AMD EPYC), summing to 5.3 min.", "BoltzTraP2, band interpolation and Boltzmann transport (14 atoms, 10 bands, 599 irreducible k-points): 35 s on 4 vCPUs (AMD EPYC).", "Together these used 87 vCPU-minutes."]}}